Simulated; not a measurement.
{"material": "amorphous B₂Sr₂O₅ on 4H-SiC", "family": "amorphous insulators on GaN and silicon carbide", "design": {"channel": "4H-SiC", "host": "Sr", "guest": "B", "share": 0.5, "nitrogen": 0}, "what": "one periodic stack of amorphous B₂Sr₂O₅ and 4H-SiC(0001), with two interfaces", "formula": "Sr24B24C120H24O72Si120", "method": "Quenched from the melt with the learned potential PET-MAD, and partly relaxed in r²SCAN with the channel's inner planes held. The barriers use this stack's line-up, HSE06 edges for the channel, and dielectric-dependent PBE0 edges for the vibrating glass. The channel is two mirrored halves, whose backs are capped with hydrogen and face each other across a gap.", "check_against_measurements": {"summary": "Barriers for holes were compared with 18 photoemission values from three groups, mostly of simple oxides on GaN. A change of insulator within one group's values was 0.63 eV off, against 1.03 eV for predicting no change, but among the metal oxides alone it was hardly better than predicting no change. Barriers for electrons failed the same check (1.6 eV off, no better than no change), and oxynitrides, the interface's own dipole and the other properties are unchecked.", "properties": {"barrier for holes": {"bar": "missed, with an error in a change of 0.63 eV, where 0.5 was allowed and predicting no change gives 1.03", "least_change_taken_as_resolved": "0.65 eV"}}, "failed": {"barrier for electrons": "an error in a change of 1.63 eV, against a bar of 0.50 and 1.60 for predicting no change"}}, "known_limit": "Against 12 measured cases on GaN and SiC, ten of this method's conduction edges were within about 0.8 eV, as often high as low. MgO's was about 3 eV too low, and that of an oxide of Al and Ti 1.5 eV too high. So a change in the barrier for electrons between insulators was no better than predicting none.", "caveats": ["By our own rule, a cell is partly crystallised if its cations' strongest Bragg peak is over half a perfect crystal's. Glassy ones have 0.15 to 0.4 of it, and some lie between.", "The hybrid's gaps of these glasses can miss those of real films by about 2 eV either way. Silica's is 9.9 eV against a measured 8.9 (Afanas'ev and Stesmans, 2000), and MgO's barriers on GaN are 2.3 eV for holes and 0.1 for electrons, against a measured 1.2 and 2.8 (Supardan and colleagues, 2019)."], "quench_ps": 13.8, "partly_crystallised": false, "strongest_bragg_peak_of_the_cations": 0.205, "barriers_ev": {"electrons": 0.783, "holes": 2.81}, "r2scan_gap_at_one_k_point_ev": 1.643, "largest_force_left_ev_angstrom": 0.11, "structure_from_learned_potential": {"lattice_angstrom": [[9.228, 5.328, 0.0], [-9.228, 5.328, 0.0], [0.0, 0.0, 49.369]], "sites_fractional": [["Si", 0.0077, 0.5022, 0.5562], ["Si", 0.1651, 0.8352, 0.553], ["Si", 0.0055, 0.0068, 0.5538], ["Si", 0.1715, 0.3344, 0.5561], ["Si", 0.331, 0.6675, 0.5549], ["Si", 0.3277, 0.1637, 0.5535], ["Si", 0.5018, 0.513, 0.5567], ["Si", 0.6729, 0.8429, 0.5551], ["Si", 0.4964, 0.9996, 0.5584], ["Si", 0.6631, 0.3358, 0.5589], ["Si", 0.8421, 0.6728, 0.5556], ["Si", 0.8324, 0.1668, 0.555], ["C", 0.1666, 0.6685, 0.5417], ["C", 0.3338, 0.0002, 0.5421], ["C", 0.1677, 0.17, 0.5407], ["C", 0.3331, 0.5033, 0.5422], ["C", 0.5007, 0.8346, 0.5436], ["C", 0.4979, 0.3373, 0.5442], ["C", 0.674, 0.6739, 0.5436], ["C", 0.8373, 0.0045, 0.5417], ["C", 0.6644, 0.1683, 0.5443], ["C", 0.8363, 0.5007, 0.5446], ["C", 0.001, 0.8379, 0.5412], ["C", 0.0014, 0.3338, 0.5435], ["Si", 0.1664, 0.6664, 0.5038], ["Si", 0.3341, 0.0, 0.504], ["Si", 0.1669, 0.1676, 0.5034], ["Si", 0.3332, 0.5003, 0.5043], ["Si", 0.5, 0.8336, 0.5048], ["Si", 0.4998, 0.3343, 0.5051], ["Si", 0.668, 0.6679, 0.5047], ["Si", 0.8339, 0.0007, 0.5038], ["Si", 0.6657, 0.1671, 0.5053], ["Si", 0.8336, 0.4994, 0.5052], ["Si", 0.9997, 0.834, 0.5035], ["Si", 0.0001, 0.3334, 0.5047], ["C", 0.1667, 0.5, 0.4915], ["C", 0.3333, 0.8333, 0.4915], ["C", 0.1667, 1.0, 0.4915], ["C", 0.3333, 0.3333, 0.4915], ["C", 0.5, 0.6667, 0.4915], ["C", 0.5, 0.1667, 0.4915], ["C", 0.6667, 0.5, 0.4915], ["C", 0.8333, 0.8333, 0.4915], ["C", 0.6667, 1.0, 0.4915], ["C", 0.8333, 0.3333, 0.4915], ["C", 0.0, 0.6667, 0.4915], ["C", 0.0, 0.1667, 0.4915], ["Si", 0.1667, 0.5, 0.4531], ["Si", 0.3333, 0.8333, 0.4531], ["Si", 0.1667, 1.0, 0.4531], ["Si", 0.3333, 0.3333, 0.4531], ["Si", 0.5, 0.6667, 0.4531], ["Si", 0.5, 0.1667, 0.4531], ["Si", 0.6667, 0.5, 0.4531], ["Si", 0.8333, 0.8333, 0.4531], ["Si", 0.6667, 1.0, 0.4531], ["Si", 0.8333, 0.3333, 0.4531], ["Si", 0.0, 0.6667, 0.4531], ["Si", 0.0, 0.1667, 0.4531], ["C", 0.1667, 0.6667, 0.4403], ["C", 0.3333, 0.0, 0.4403], ["C", 0.1667, 0.1667, 0.4403], ["C", 0.3333, 0.5, 0.4403], ["C", 0.5, 0.8333, 0.4403], ["C", 0.5, 0.3333, 0.4403], ["C", 0.6667, 0.6667, 0.4403], ["C", 0.8333, 0.0, 0.4403], ["C", 0.6667, 0.1667, 0.4403], ["C", 0.8333, 0.5, 0.4403], ["C", 0.0, 0.8333, 0.4403], ["C", 0.0, 0.3333, 0.4403], ["Si", 0.1667, 0.6667, 0.4021], ["Si", 0.3333, 0.0, 0.4021], ["Si", 0.1667, 0.1667, 0.4021], ["Si", 0.3333, 0.5, 0.4021], ["Si", 0.5, 0.8333, 0.4021], ["Si", 0.5, 0.3333, 0.4021], ["Si", 0.6667, 0.6667, 0.4021], ["Si", 0.8333, 0.0, 0.4021], ["Si", 0.6667, 0.1667, 0.4021], ["Si", 0.8333, 0.5, 0.4021], ["Si", 0.0, 0.8333, 0.4021], ["Si", 0.0, 0.3333, 0.4021], ["C", 1.0, 0.5, 0.3894], ["C", 0.1667, 0.8333, 0.3894], ["C", 0.0, 0.0, 0.3894], ["C", 0.1667, 0.3333, 0.3894], ["C", 0.3333, 0.6667, 0.3894], ["C", 0.3333, 0.1667, 0.3894], ["C", 0.5, 0.5, 0.3894], ["C", 0.6667, 0.8333, 0.3894], ["C", 0.5, 1.0, 0.3894], ["C", 0.6667, 0.3333, 0.3894], ["C", 0.8333, 0.6667, 0.3894], ["C", 0.8333, 0.1667, 0.3894], ["Si", 1.0, 0.5, 0.3511], ["Si", 0.1667, 0.8333, 0.3511], ["Si", 0.0, 0.0, 0.3511], ["Si", 0.1667, 0.3333, 0.3511], ["Si", 0.3333, 0.6667, 0.3511], ["Si", 0.3333, 0.1667, 0.3511], ["Si", 0.5, 0.5, 0.3511], ["Si", 0.6667, 0.8333, 0.3511], ["Si", 0.5, 1.0, 0.3511], ["Si", 0.6667, 0.3333, 0.3511], ["Si", 0.8333, 0.6667, 0.3511], ["Si", 0.8333, 0.1667, 0.3511], ["C", 0.1667, 0.6667, 0.3383], ["C", 0.3333, 0.0, 0.3383], ["C", 0.1667, 0.1667, 0.3383], ["C", 0.3333, 0.5, 0.3383], ["C", 0.5, 0.8333, 0.3383], ["C", 0.5, 0.3333, 0.3383], ["C", 0.6667, 0.6667, 0.3383], ["C", 0.8333, 0.0, 0.3383], ["C", 0.6667, 0.1667, 0.3383], ["C", 0.8333, 0.5, 0.3383], ["C", 0.0, 0.8333, 0.3383], ["C", 0.0, 0.3333, 0.3383], ["H", 0.1667, 0.6667, 0.3166], ["H", 0.3333, 0.0, 0.3166], ["H", 0.1667, 0.1667, 0.3166], ["H", 0.3333, 0.5, 0.3166], ["H", 0.5, 0.8333, 0.3166], ["H", 0.5, 0.3333, 0.3166], ["H", 0.6667, 0.6667, 0.3166], ["H", 0.8333, 0.0, 0.3166], ["H", 0.6667, 0.1667, 0.3166], ["H", 0.8333, 0.5, 0.3166], ["H", 0.0, 0.8333, 0.3166], ["H", 0.0, 0.3333, 0.3166], ["Si", 0.9982, 0.4948, 0.0026], ["Si", 0.1688, 0.8388, 0.0005], ["Si", 0.9918, 0.9992, 0.0001], ["Si", 0.1603, 0.3339, 0.0013], ["Si", 0.329, 0.6654, 0.9972], ["Si", 0.3284, 0.1606, 0.9996], ["Si", 0.4987, 0.5005, 0.9984], ["Si", 0.6697, 0.8355, 0.0011], ["Si", 0.5031, 0.0014, 0.9983], ["Si", 0.6676, 0.3384, 0.0012], ["Si", 0.8319, 0.6618, 0.0006], ["Si", 0.8369, 0.173, 0.0019], ["C", 0.1651, 0.6687, 0.0119], ["C", 0.3357, 0.0005, 0.0129], ["C", 0.1633, 0.1648, 0.0118], ["C", 0.3315, 0.5006, 0.0119], ["C", 0.4989, 0.8317, 0.0114], ["C", 0.4957, 0.3308, 0.0117], ["C", 0.6673, 0.6664, 0.0124], ["C", 0.8315, 0.0028, 0.014], ["C", 0.6669, 0.1698, 0.0124], ["C", 0.8334, 0.5002, 0.0142], ["C", 0.9978, 0.8336, 0.0118], ["C", 0.9997, 0.3334, 0.0159], ["Si", 0.1672, 0.6674, 0.0507], ["Si", 0.3343, 0.0003, 0.051], ["Si", 0.1661, 0.1663, 0.0508], ["Si", 0.3333, 0.5008, 0.0504], ["Si", 0.4993, 0.8327, 0.0503], ["Si", 0.4986, 0.3325, 0.0506], ["Si", 0.6665, 0.6664, 0.0509], ["Si", 0.8331, 0.0006, 0.0516], ["Si", 0.6663, 0.167, 0.0509], ["Si", 0.8332, 0.5, 0.0518], ["Si", 0.9994, 0.8333, 0.0508], ["Si", 0.0001, 0.3333, 0.0526], ["C", 0.1667, 0.5, 0.0636], ["C", 0.3333, 0.8333, 0.0636], ["C", 0.1667, 1.0, 0.0636], ["C", 0.3333, 0.3333, 0.0636], ["C", 0.5, 0.6667, 0.0636], ["C", 0.5, 0.1667, 0.0636], ["C", 0.6667, 0.5, 0.0636], ["C", 0.8333, 0.8333, 0.0636], ["C", 0.6667, 1.0, 0.0636], ["C", 0.8333, 0.3333, 0.0636], ["C", 0.0, 0.6667, 0.0636], ["C", 0.0, 0.1667, 0.0636], ["Si", 0.1667, 0.5, 0.102], ["Si", 0.3333, 0.8333, 0.102], ["Si", 0.1667, 1.0, 0.102], ["Si", 0.3333, 0.3333, 0.102], ["Si", 0.5, 0.6667, 0.102], ["Si", 0.5, 0.1667, 0.102], ["Si", 0.6667, 0.5, 0.102], ["Si", 0.8333, 0.8333, 0.102], ["Si", 0.6667, 1.0, 0.102], ["Si", 0.8333, 0.3333, 0.102], ["Si", 0.0, 0.6667, 0.102], ["Si", 0.0, 0.1667, 0.102], ["C", 0.1667, 0.6667, 0.1148], ["C", 0.3333, 0.0, 0.1148], ["C", 0.1667, 0.1667, 0.1148], ["C", 0.3333, 0.5, 0.1148], ["C", 0.5, 0.8333, 0.1148], ["C", 0.5, 0.3333, 0.1148], ["C", 0.6667, 0.6667, 0.1148], ["C", 0.8333, 0.0, 0.1148], ["C", 0.6667, 0.1667, 0.1148], ["C", 0.8333, 0.5, 0.1148], ["C", 0.0, 0.8333, 0.1148], ["C", 0.0, 0.3333, 0.1148], ["Si", 0.1667, 0.6667, 0.153], ["Si", 0.3333, 0.0, 0.153], ["Si", 0.1667, 0.1667, 0.153], ["Si", 0.3333, 0.5, 0.153], ["Si", 0.5, 0.8333, 0.153], ["Si", 0.5, 0.3333, 0.153], ["Si", 0.6667, 0.6667, 0.153], ["Si", 0.8333, 0.0, 0.153], ["Si", 0.6667, 0.1667, 0.153], ["Si", 0.8333, 0.5, 0.153], ["Si", 0.0, 0.8333, 0.153], ["Si", 0.0, 0.3333, 0.153], ["C", 1.0, 0.5, 0.1656], ["C", 0.1667, 0.8333, 0.1656], ["C", 0.0, 0.0, 0.1656], ["C", 0.1667, 0.3333, 0.1656], ["C", 0.3333, 0.6667, 0.1656], ["C", 0.3333, 0.1667, 0.1656], ["C", 0.5, 0.5, 0.1656], ["C", 0.6667, 0.8333, 0.1656], ["C", 0.5, 1.0, 0.1656], ["C", 0.6667, 0.3333, 0.1656], ["C", 0.8333, 0.6667, 0.1656], ["C", 0.8333, 0.1667, 0.1656], ["Si", 1.0, 0.5, 0.204], ["Si", 0.1667, 0.8333, 0.204], ["Si", 0.0, 0.0, 0.204], ["Si", 0.1667, 0.3333, 0.204], ["Si", 0.3333, 0.6667, 0.204], ["Si", 0.3333, 0.1667, 0.204], ["Si", 0.5, 0.5, 0.204], ["Si", 0.6667, 0.8333, 0.204], ["Si", 0.5, 1.0, 0.204], ["Si", 0.6667, 0.3333, 0.204], ["Si", 0.8333, 0.6667, 0.204], ["Si", 0.8333, 0.1667, 0.204], ["C", 0.1667, 0.6667, 0.2168], ["C", 0.3333, 0.0, 0.2168], ["C", 0.1667, 0.1667, 0.2168], ["C", 0.3333, 0.5, 0.2168], ["C", 0.5, 0.8333, 0.2168], ["C", 0.5, 0.3333, 0.2168], ["C", 0.6667, 0.6667, 0.2168], ["C", 0.8333, 0.0, 0.2168], ["C", 0.6667, 0.1667, 0.2168], ["C", 0.8333, 0.5, 0.2168], ["C", 0.0, 0.8333, 0.2168], ["C", 0.0, 0.3333, 0.2168], ["H", 0.1667, 0.6667, 0.2385], ["H", 0.3333, 0.0, 0.2385], ["H", 0.1667, 0.1667, 0.2385], ["H", 0.3333, 0.5, 0.2385], ["H", 0.5, 0.8333, 0.2385], ["H", 0.5, 0.3333, 0.2385], ["H", 0.6667, 0.6667, 0.2385], ["H", 0.8333, 0.0, 0.2385], ["H", 0.6667, 0.1667, 0.2385], ["H", 0.8333, 0.5, 0.2385], ["H", 0.0, 0.8333, 0.2385], ["H", 0.0, 0.3333, 0.2385], ["O", 0.8786, 0.6891, 0.5889], ["O", 0.5008, 0.7738, 0.7651], ["O", 0.0972, 0.2592, 0.7399], ["O", 0.9971, 0.7723, 0.7565], ["O", 0.6923, 0.88, 0.5882], ["O", 0.3053, 0.9555, 0.7794], ["O", 0.4863, 0.6129, 0.91], ["O", 0.8624, 0.1967, 0.969], ["O", 0.9953, 0.3435, 0.9297], ["Sr", 0.7344, 0.7059, 0.9169], ["B", 0.2289, 0.9969, 0.9525], ["O", 0.026, 0.0216, 0.5873], ["Sr", 0.2778, 0.7286, 0.7367], ["O", 0.127, 0.3316, 0.9688], ["O", 0.4796, 0.0306, 0.7445], ["B", 0.9962, 0.3308, 0.9574], ["O", 0.301, 0.1295, 0.9659], ["B", 0.1423, 0.5436, 0.8688], ["Sr", 0.3427, 0.3285, 0.7033], ["O", 0.5146, 0.0098, 0.9659], ["O", 0.176, 0.1281, 0.627], ["O", 0.091, 0.4775, 0.7516], ["B", 0.7673, 0.499, 0.9533], ["Sr", 0.1069, 0.5127, 0.6748], ["B", 0.7152, 0.8404, 0.853], ["O", 0.4709, 0.7467, 0.676], ["O", 0.6527, 0.3449, 0.5913], ["O", 0.8757, 0.2008, 0.7148], ["O", 0.7901, 0.4984, 0.9264], ["B", 0.7618, 0.5871, 0.8299], ["O", 0.1369, 0.9738, 0.8797], ["B", 0.4624, 0.1319, 0.7262], ["O", 0.3374, 0.1347, 0.7303], ["Sr", 0.4685, 0.56, 0.8639], ["B", 0.6185, 0.8926, 0.7674], ["O", 0.3462, 0.5732, 0.7117], ["O", 0.9614, 0.9886, 0.9669], ["O", 0.3063, 0.6566, 0.5884], ["B", 0.9001, 0.6409, 0.7599], ["O", 0.8815, 0.359, 0.6544], ["O", 0.1048, 0.627, 0.8862], ["O", 0.8065, 0.5105, 0.7637], ["B", 0.3894, 0.824, 0.6756], ["O", 0.8725, 0.6974, 0.8215], ["O", 0.8146, 0.9889, 0.8517], ["Sr", 0.3602, 0.6307, 0.8074], ["O", 0.04, 0.4012, 0.8653], ["O", 0.5793, 0.2154, 0.7116], ["O", 0.5072, 0.5027, 0.9663], ["B", 0.7523, 0.0127, 0.6029], ["O", 0.031, 0.743, 0.628], ["B", 0.5899, 0.1029, 0.8804], ["O", 0.5478, 0.149, 0.788], ["O", 0.3143, 0.6646, 0.9645], ["Sr", 0.6463, 0.0279, 0.8221], ["O", 0.1793, 0.3254, 0.5885], ["Sr", 0.7623, 0.2701, 0.7482], ["Sr", 0.1269, 0.0384, 0.7578], ["B", 0.1804, 0.5622, 0.6029], ["O", 0.4898, 0.3606, 0.6642], ["O", 0.2648, 0.7706, 0.69], ["O", 0.1672, 0.1645, 0.8012], ["O", 0.5378, 0.5719, 0.6883], ["Sr", 0.6917, 0.1944, 0.9352], ["Sr", 0.3165, 0.3996, 0.9345], ["B", 0.4498, 0.6327, 0.6928], ["O", 0.3408, 0.3948, 0.8197], ["O", 0.5094, 0.9961, 0.8991], ["O", 0.8298, 0.634, 0.9668], ["O", 0.2046, 0.3915, 0.7816], ["B", 0.1789, 0.0528, 0.9027], ["O", 0.7497, 0.0127, 0.6297], ["B", 0.1591, 0.1038, 0.6004], ["Sr", 0.0941, 0.6345, 0.9349], ["Sr", 0.702, 0.1423, 0.6734], ["O", 0.1008, 0.2822, 0.6908], ["O", 0.203, 0.9786, 0.9255], ["O", 0.732, 0.2035, 0.8869], ["Sr", 0.4349, 0.3474, 0.6154], ["O", 0.4785, 0.9873, 0.5906], ["B", 0.2342, 0.3112, 0.8011], ["O", 0.9885, 0.4621, 0.9702], ["B", 0.5581, 0.5078, 0.664], ["O", 0.6291, 0.5871, 0.6424], ["B", 0.3017, 0.9187, 0.8075], ["O", 0.2746, 0.6148, 0.8563], ["O", 0.8138, 0.9694, 0.9275], ["B", 0.8313, 0.9508, 0.9537], ["O", 0.3792, 0.8576, 0.8155], ["Sr", 0.5277, 0.735, 0.6242], ["O", 0.5917, 0.783, 0.8369], ["O", 0.0416, 0.509, 0.5901], ["B", 0.4491, 0.0495, 0.771], ["B", 0.1275, 0.3778, 0.757], ["O", 0.1943, 0.1852, 0.9061], ["O", 0.451, 0.9425, 0.6599], ["B", 0.017, 0.2458, 0.7131], ["Sr", 0.5036, 0.8224, 0.933], ["O", 0.1945, 0.5357, 0.629], ["Sr", 0.299, 0.9538, 0.625], ["O", 0.8264, 0.1445, 0.5885], ["O", 0.2914, 0.1351, 0.5866], ["O", 0.6992, 0.8555, 0.9677], ["Sr", 0.2971, 0.8656, 0.866], ["O", 0.7306, 0.0097, 0.7737], ["O", 0.6619, 0.47, 0.8406], ["O", 0.6877, 0.3693, 0.9677], ["O", 0.5317, 0.1129, 0.8561], ["O", 0.1765, 0.8653, 0.9669], ["Sr", 0.0097, 0.2505, 0.6267], ["Sr", 0.8088, 0.4992, 0.6277], ["Sr", 0.4353, 0.2254, 0.8238], ["Sr", 0.958, 0.1729, 0.8911], ["O", 0.5069, 0.5479, 0.5883], ["O", 0.2347, 0.9609, 0.8252], ["Sr", 0.016, 0.952, 0.837], ["B", 0.0155, 0.7546, 0.6017], ["O", 0.7395, 0.7515, 0.8697], ["Sr", 0.8486, 0.4498, 0.8755], ["O", 0.143, 0.8256, 0.5862]]}, "structure_after_r2scan": {"lattice_angstrom": [[9.228, 5.328, 0.0], [-9.228, 5.328, 0.0], [0.0, 0.0, 49.369]], "sites_fractional": [["Si", 0.0074, 0.5002, 0.5557], ["Si", 0.1649, 0.8335, 0.5527], ["Si", 0.0054, 0.005, 0.5535], ["Si", 0.1716, 0.3331, 0.5556], ["Si", 0.3311, 0.6658, 0.5545], ["Si", 0.3281, 0.1619, 0.5529], ["Si", 0.5013, 0.5102, 0.5563], ["Si", 0.6717, 0.84, 0.5544], ["Si", 0.4967, 0.9978, 0.5578], ["Si", 0.6641, 0.334, 0.5582], ["Si", 0.8416, 0.6705, 0.5554], ["Si", 0.8317, 0.1644, 0.5547], ["C", 0.1668, 0.6674, 0.5416], ["C", 0.3339, 0.9985, 0.5419], ["C", 0.1678, 0.1685, 0.5405], ["C", 0.3335, 0.5021, 0.5419], ["C", 0.5003, 0.8329, 0.5433], ["C", 0.4983, 0.3355, 0.5441], ["C", 0.6736, 0.6717, 0.5434], ["C", 0.8371, 0.0026, 0.5416], ["C", 0.6649, 0.1669, 0.544], ["C", 0.8363, 0.4994, 0.5443], ["C", 0.0006, 0.8362, 0.5412], ["C", 0.0009, 0.3319, 0.5433], ["Si", 0.1665, 0.6663, 0.5038], ["Si", 0.334, 0.9996, 0.5039], ["Si", 0.1668, 0.1673, 0.5034], ["Si", 0.3333, 0.5, 0.5042], ["Si", 0.4997, 0.8331, 0.5046], ["Si", 0.4996, 0.3338, 0.505], ["Si", 0.668, 0.6676, 0.5046], ["Si", 0.8342, 0.0004, 0.5037], ["Si", 0.6658, 0.1667, 0.5051], ["Si", 0.8338, 0.4992, 0.5051], ["Si", 0.9996, 0.8338, 0.5035], ["Si", 0.9999, 0.333, 0.5046], ["C", 0.1667, 0.5, 0.4915], ["C", 0.3333, 0.8333, 0.4915], ["C", 0.1667, 1.0, 0.4915], ["C", 0.3333, 0.3333, 0.4915], ["C", 0.5, 0.6667, 0.4915], ["C", 0.5, 0.1667, 0.4915], ["C", 0.6667, 0.5, 0.4915], ["C", 0.8333, 0.8333, 0.4915], ["C", 0.6667, 1.0, 0.4915], ["C", 0.8333, 0.3333, 0.4915], ["C", 0.0, 0.6667, 0.4915], ["C", 0.0, 0.1667, 0.4915], ["Si", 0.1667, 0.5, 0.4531], ["Si", 0.3333, 0.8333, 0.4531], ["Si", 0.1667, 1.0, 0.4531], ["Si", 0.3333, 0.3333, 0.4531], ["Si", 0.5, 0.6667, 0.4531], ["Si", 0.5, 0.1667, 0.4531], ["Si", 0.6667, 0.5, 0.4531], ["Si", 0.8333, 0.8333, 0.4531], ["Si", 0.6667, 1.0, 0.4531], ["Si", 0.8333, 0.3333, 0.4531], ["Si", 0.0, 0.6667, 0.4531], ["Si", 0.0, 0.1667, 0.4531], ["C", 0.1667, 0.6667, 0.4403], ["C", 0.3333, 0.0, 0.4403], ["C", 0.1667, 0.1667, 0.4403], ["C", 0.3333, 0.5, 0.4403], ["C", 0.5, 0.8333, 0.4403], ["C", 0.5, 0.3333, 0.4403], ["C", 0.6667, 0.6667, 0.4403], ["C", 0.8333, 0.0, 0.4403], ["C", 0.6667, 0.1667, 0.4403], ["C", 0.8333, 0.5, 0.4403], ["C", 0.0, 0.8333, 0.4403], ["C", 0.0, 0.3333, 0.4403], ["Si", 0.1667, 0.6667, 0.4021], ["Si", 0.3333, 0.0, 0.4021], ["Si", 0.1667, 0.1667, 0.4021], ["Si", 0.3333, 0.5, 0.4021], ["Si", 0.5, 0.8333, 0.4021], ["Si", 0.5, 0.3333, 0.4021], ["Si", 0.6667, 0.6667, 0.4021], ["Si", 0.8333, 0.0, 0.4021], ["Si", 0.6667, 0.1667, 0.4021], ["Si", 0.8333, 0.5, 0.4021], ["Si", 0.0, 0.8333, 0.4021], ["Si", 0.0, 0.3333, 0.4021], ["C", 1.0, 0.5, 0.3894], ["C", 0.1667, 0.8333, 0.3894], ["C", 0.0, 0.0, 0.3894], ["C", 0.1667, 0.3333, 0.3894], ["C", 0.3333, 0.6667, 0.3894], ["C", 0.3333, 0.1667, 0.3894], ["C", 0.5, 0.5, 0.3894], ["C", 0.6667, 0.8333, 0.3894], ["C", 0.5, 1.0, 0.3894], ["C", 0.6667, 0.3333, 0.3894], ["C", 0.8333, 0.6667, 0.3894], ["C", 0.8333, 0.1667, 0.3894], ["Si", 1.0, 0.5, 0.3511], ["Si", 0.1667, 0.8333, 0.3511], ["Si", 0.0, 0.0, 0.3511], ["Si", 0.1667, 0.3333, 0.3511], ["Si", 0.3333, 0.6667, 0.3511], ["Si", 0.3333, 0.1667, 0.3511], ["Si", 0.5, 0.5, 0.3511], ["Si", 0.6667, 0.8333, 0.3511], ["Si", 0.5, 1.0, 0.3511], ["Si", 0.6667, 0.3333, 0.3511], ["Si", 0.8333, 0.6667, 0.3511], ["Si", 0.8333, 0.1667, 0.3511], ["C", 0.1667, 0.6667, 0.3383], ["C", 0.3333, 0.0, 0.3383], ["C", 0.1667, 0.1667, 0.3383], ["C", 0.3333, 0.5, 0.3383], ["C", 0.5, 0.8333, 0.3383], ["C", 0.5, 0.3333, 0.3383], ["C", 0.6667, 0.6667, 0.3383], ["C", 0.8333, 0.0, 0.3383], ["C", 0.6667, 0.1667, 0.3383], ["C", 0.8333, 0.5, 0.3383], ["C", 0.0, 0.8333, 0.3383], ["C", 0.0, 0.3333, 0.3383], ["H", 0.1667, 0.6667, 0.3166], ["H", 0.3333, 0.0, 0.3166], ["H", 0.1667, 0.1667, 0.3166], ["H", 0.3333, 0.5, 0.3166], ["H", 0.5, 0.8333, 0.3166], ["H", 0.5, 0.3333, 0.3166], ["H", 0.6667, 0.6667, 0.3166], ["H", 0.8333, 0.0, 0.3166], ["H", 0.6667, 0.1667, 0.3166], ["H", 0.8333, 0.5, 0.3166], ["H", 0.0, 0.8333, 0.3166], ["H", 0.0, 0.3333, 0.3166], ["Si", 0.9976, 0.4929, 0.0022], ["Si", 0.1683, 0.8376, 0.0002], ["Si", 0.9923, 0.9977, 0.0001], ["Si", 0.1601, 0.3322, 0.0014], ["Si", 0.3286, 0.6634, 0.9972], ["Si", 0.3283, 0.1594, 0.9994], ["Si", 0.4996, 0.4998, 0.9979], ["Si", 0.6701, 0.8337, 0.001], ["Si", 0.5025, 0.9996, 0.9981], ["Si", 0.667, 0.3357, 0.0012], ["Si", 0.832, 0.6597, 0.0006], ["Si", 0.8364, 0.1708, 0.0018], ["C", 0.1644, 0.6673, 0.0115], ["C", 0.3354, 0.9992, 0.0126], ["C", 0.1635, 0.1637, 0.0117], ["C", 0.3318, 0.499, 0.0116], ["C", 0.4991, 0.8302, 0.0111], ["C", 0.4958, 0.3297, 0.0114], ["C", 0.6675, 0.6649, 0.0122], ["C", 0.8317, 0.0014, 0.0138], ["C", 0.6664, 0.1676, 0.0122], ["C", 0.8332, 0.4981, 0.0141], ["C", 0.9977, 0.832, 0.0117], ["C", 0.9992, 0.332, 0.0157], ["Si", 0.1667, 0.6671, 0.0506], ["Si", 0.3343, 1.0, 0.0508], ["Si", 0.1661, 0.166, 0.0507], ["Si", 0.3334, 0.5003, 0.0503], ["Si", 0.4994, 0.8323, 0.0502], ["Si", 0.4985, 0.3322, 0.0505], ["Si", 0.6665, 0.666, 0.0508], ["Si", 0.8332, 0.0005, 0.0516], ["Si", 0.6663, 0.1666, 0.0508], ["Si", 0.8333, 0.4996, 0.0517], ["Si", 0.9993, 0.8329, 0.0508], ["Si", 0.9998, 0.3331, 0.0524], ["C", 0.1667, 0.5, 0.0636], ["C", 0.3333, 0.8333, 0.0636], ["C", 0.1667, 1.0, 0.0636], ["C", 0.3333, 0.3333, 0.0636], ["C", 0.5, 0.6667, 0.0636], ["C", 0.5, 0.1667, 0.0636], ["C", 0.6667, 0.5, 0.0636], ["C", 0.8333, 0.8333, 0.0636], ["C", 0.6667, 1.0, 0.0636], ["C", 0.8333, 0.3333, 0.0636], ["C", 0.0, 0.6667, 0.0636], ["C", 0.0, 0.1667, 0.0636], ["Si", 0.1667, 0.5, 0.102], ["Si", 0.3333, 0.8333, 0.102], ["Si", 0.1667, 1.0, 0.102], ["Si", 0.3333, 0.3333, 0.102], ["Si", 0.5, 0.6667, 0.102], ["Si", 0.5, 0.1667, 0.102], ["Si", 0.6667, 0.5, 0.102], ["Si", 0.8333, 0.8333, 0.102], ["Si", 0.6667, 1.0, 0.102], ["Si", 0.8333, 0.3333, 0.102], ["Si", 0.0, 0.6667, 0.102], ["Si", 0.0, 0.1667, 0.102], ["C", 0.1667, 0.6667, 0.1148], ["C", 0.3333, 0.0, 0.1148], ["C", 0.1667, 0.1667, 0.1148], ["C", 0.3333, 0.5, 0.1148], ["C", 0.5, 0.8333, 0.1148], ["C", 0.5, 0.3333, 0.1148], ["C", 0.6667, 0.6667, 0.1148], ["C", 0.8333, 0.0, 0.1148], ["C", 0.6667, 0.1667, 0.1148], ["C", 0.8333, 0.5, 0.1148], ["C", 0.0, 0.8333, 0.1148], ["C", 0.0, 0.3333, 0.1148], ["Si", 0.1667, 0.6667, 0.153], ["Si", 0.3333, 0.0, 0.153], ["Si", 0.1667, 0.1667, 0.153], ["Si", 0.3333, 0.5, 0.153], ["Si", 0.5, 0.8333, 0.153], ["Si", 0.5, 0.3333, 0.153], ["Si", 0.6667, 0.6667, 0.153], ["Si", 0.8333, 0.0, 0.153], ["Si", 0.6667, 0.1667, 0.153], ["Si", 0.8333, 0.5, 0.153], ["Si", 0.0, 0.8333, 0.153], ["Si", 0.0, 0.3333, 0.153], ["C", 1.0, 0.5, 0.1656], ["C", 0.1667, 0.8333, 0.1656], ["C", 0.0, 0.0, 0.1656], ["C", 0.1667, 0.3333, 0.1656], ["C", 0.3333, 0.6667, 0.1656], ["C", 0.3333, 0.1667, 0.1656], ["C", 0.5, 0.5, 0.1656], ["C", 0.6667, 0.8333, 0.1656], ["C", 0.5, 1.0, 0.1656], ["C", 0.6667, 0.3333, 0.1656], ["C", 0.8333, 0.6667, 0.1656], ["C", 0.8333, 0.1667, 0.1656], ["Si", 1.0, 0.5, 0.204], ["Si", 0.1667, 0.8333, 0.204], ["Si", 0.0, 0.0, 0.204], ["Si", 0.1667, 0.3333, 0.204], ["Si", 0.3333, 0.6667, 0.204], ["Si", 0.3333, 0.1667, 0.204], ["Si", 0.5, 0.5, 0.204], ["Si", 0.6667, 0.8333, 0.204], ["Si", 0.5, 1.0, 0.204], ["Si", 0.6667, 0.3333, 0.204], ["Si", 0.8333, 0.6667, 0.204], ["Si", 0.8333, 0.1667, 0.204], ["C", 0.1667, 0.6667, 0.2168], ["C", 0.3333, 0.0, 0.2168], ["C", 0.1667, 0.1667, 0.2168], ["C", 0.3333, 0.5, 0.2168], ["C", 0.5, 0.8333, 0.2168], ["C", 0.5, 0.3333, 0.2168], ["C", 0.6667, 0.6667, 0.2168], ["C", 0.8333, 0.0, 0.2168], ["C", 0.6667, 0.1667, 0.2168], ["C", 0.8333, 0.5, 0.2168], ["C", 0.0, 0.8333, 0.2168], ["C", 0.0, 0.3333, 0.2168], ["H", 0.1667, 0.6667, 0.2385], ["H", 0.3333, 0.0, 0.2385], ["H", 0.1667, 0.1667, 0.2385], ["H", 0.3333, 0.5, 0.2385], ["H", 0.5, 0.8333, 0.2385], ["H", 0.5, 0.3333, 0.2385], ["H", 0.6667, 0.6667, 0.2385], ["H", 0.8333, 0.0, 0.2385], ["H", 0.6667, 0.1667, 0.2385], ["H", 0.8333, 0.5, 0.2385], ["H", 0.0, 0.8333, 0.2385], ["H", 0.0, 0.3333, 0.2385], ["O", 0.879, 0.6849, 0.5887], ["O", 0.5092, 0.7336, 0.765], ["O", 0.1121, 0.2213, 0.7377], ["O", 0.0416, 0.7212, 0.7527], ["O", 0.6892, 0.8745, 0.5877], ["O", 0.3284, 0.9134, 0.7775], ["O", 0.4785, 0.6005, 0.9102], ["O", 0.8619, 0.1929, 0.9686], ["O", 0.997, 0.3377, 0.9294], ["Sr", 0.7211, 0.6855, 0.9214], ["B", 0.2343, 0.9963, 0.9521], ["O", 0.0279, 0.0209, 0.5872], ["Sr", 0.2771, 0.6933, 0.738], ["O", 0.1259, 0.3284, 0.9688], ["O", 0.507, 0.0075, 0.7434], ["B", 0.9956, 0.3268, 0.9574], ["O", 0.3026, 0.1291, 0.9654], ["B", 0.1515, 0.5217, 0.8688], ["Sr", 0.3597, 0.3051, 0.7036], ["O", 0.5127, 0.0059, 0.9655], ["O", 0.1794, 0.1188, 0.6268], ["O", 0.0884, 0.4271, 0.7509], ["B", 0.7733, 0.4927, 0.9538], ["Sr", 0.1126, 0.4908, 0.6744], ["B", 0.7283, 0.7991, 0.8552], ["O", 0.4676, 0.7171, 0.6758], ["O", 0.6559, 0.3418, 0.5908], ["O", 0.8907, 0.1636, 0.7123], ["O", 0.7961, 0.4913, 0.9268], ["B", 0.7709, 0.5676, 0.8298], ["O", 0.1892, 0.9853, 0.8772], ["B", 0.4862, 0.1098, 0.7261], ["O", 0.3604, 0.1103, 0.7307], ["Sr", 0.4699, 0.5242, 0.866], ["B", 0.6292, 0.8489, 0.7676], ["O", 0.3576, 0.5499, 0.7133], ["O", 0.9644, 0.9877, 0.9666], ["O", 0.3063, 0.6534, 0.5882], ["B", 0.9325, 0.5973, 0.7575], ["O", 0.8882, 0.3415, 0.6541], ["O", 0.1233, 0.613, 0.886], ["O", 0.825, 0.4747, 0.7617], ["B", 0.3896, 0.7979, 0.6764], ["O", 0.8785, 0.6806, 0.8211], ["O", 0.8283, 0.9478, 0.8536], ["Sr", 0.3756, 0.5924, 0.8077], ["O", 0.0422, 0.3824, 0.8655], ["O", 0.6009, 0.1958, 0.7112], ["O", 0.5104, 0.5047, 0.9656], ["B", 0.7491, 0.0063, 0.6022], ["O", 0.0316, 0.7368, 0.6277], ["B", 0.6027, 0.0866, 0.8798], ["O", 0.566, 0.1111, 0.7879], ["O", 0.3131, 0.6601, 0.9644], ["Sr", 0.6638, 0.9871, 0.8225], ["O", 0.1805, 0.3267, 0.5879], ["Sr", 0.7849, 0.2323, 0.7471], ["Sr", 0.1438, 0.9944, 0.7556], ["B", 0.1804, 0.5568, 0.6024], ["O", 0.5016, 0.3433, 0.6633], ["O", 0.2696, 0.7471, 0.6921], ["O", 0.1759, 0.1264, 0.7982], ["O", 0.5447, 0.5506, 0.6882], ["Sr", 0.6911, 0.1879, 0.9353], ["Sr", 0.3112, 0.3902, 0.9353], ["B", 0.4555, 0.609, 0.6934], ["O", 0.3482, 0.3527, 0.8184], ["O", 0.5202, 0.984, 0.899], ["O", 0.8321, 0.629, 0.9666], ["O", 0.2229, 0.3566, 0.7791], ["B", 0.2067, 0.0556, 0.901], ["O", 0.7484, 0.004, 0.6292], ["B", 0.1618, 0.0952, 0.6002], ["Sr", 0.1032, 0.6328, 0.935], ["Sr", 0.7065, 0.12, 0.6712], ["O", 0.1213, 0.2658, 0.6892], ["O", 0.2174, 0.9793, 0.9248], ["O", 0.7395, 0.1956, 0.8869], ["Sr", 0.4426, 0.3405, 0.6147], ["O", 0.4805, 0.9848, 0.59], ["B", 0.2458, 0.2733, 0.799], ["O", 0.987, 0.4587, 0.9695], ["B", 0.5662, 0.4906, 0.6635], ["O", 0.6328, 0.5728, 0.6419], ["B", 0.3205, 0.8812, 0.806], ["O", 0.2817, 0.5833, 0.8554], ["O", 0.8158, 0.9594, 0.9271], ["B", 0.8342, 0.9466, 0.9536], ["O", 0.3984, 0.8226, 0.8152], ["Sr", 0.5287, 0.7218, 0.6234], ["O", 0.6079, 0.7419, 0.8378], ["O", 0.0418, 0.5065, 0.5897], ["B", 0.4716, 0.015, 0.7701], ["B", 0.138, 0.3362, 0.7553], ["O", 0.209, 0.1831, 0.9041], ["O", 0.4472, 0.9128, 0.6597], ["B", 0.0335, 0.2158, 0.7108], ["Sr", 0.5039, 0.8147, 0.9339], ["O", 0.1944, 0.529, 0.6285], ["Sr", 0.3024, 0.9411, 0.6246], ["O", 0.8243, 0.139, 0.5883], ["O", 0.2926, 0.1313, 0.586], ["O", 0.7016, 0.8521, 0.9675], ["Sr", 0.3174, 0.8425, 0.8649], ["O", 0.744, 0.9642, 0.7737], ["O", 0.674, 0.4458, 0.8394], ["O", 0.6873, 0.3634, 0.9675], ["O", 0.5506, 0.0822, 0.854], ["O", 0.1764, 0.8638, 0.9663], ["Sr", 0.0133, 0.2355, 0.6253], ["Sr", 0.8194, 0.4874, 0.6268], ["Sr", 0.4554, 0.1945, 0.8229], ["Sr", 0.9609, 0.1585, 0.8923], ["O", 0.5064, 0.5414, 0.5882], ["O", 0.2475, 0.923, 0.8223], ["Sr", 0.0426, 0.9384, 0.8365], ["B", 0.0153, 0.7506, 0.6015], ["O", 0.7454, 0.7084, 0.8728], ["Sr", 0.861, 0.4457, 0.8776], ["O", 0.1426, 0.8242, 0.586]]}, "definitions": "The barrier for holes is the channel's valence edge less the insulator's, and that for electrons is the insulator's conduction edge less the channel's. By our own rule, the glass's valence edge passes over one filled level for every 20 anions, which in oxides usually puts it 0.2 to 0.7 eV under the highest, and with nitrogen can put it further. Its conduction edge passes over up to as many empty levels that are spread over fewer than ten atoms.", "run_times": ["r²SCAN and HSE06 on the channel's crystal (8 atoms): 8 s on 16 vCPUs (Intel Xeon).", "melt, quench and vibrations of the glass with PET-MAD, 6 runs (117 atoms): 2,378 to 2,568 s each on 4 vCPUs (AMD EPYC).", "r²SCAN relaxation of the glass in the DFT code, 6 runs (117 atoms): 240 to 799 s each on 16 vCPUs (AMD EPYC, Intel Xeon).", "levels of the glass in the DFT code, once with HSE06 and twice with dielectric-dependent PBE0, 6 runs (117 atoms): 255 to 711 s each on 16 vCPUs (AMD EPYC, Intel Xeon).", "melt and quench of the insulator on the channel with PET-MAD, 10 runs (288 atoms): 840 to 2,467 s each on 16 vCPUs (AMD EPYC, Intel Xeon).", "r²SCAN relaxation of the stack in the DFT code, 10 runs (384 atoms): 297 to 663 s each on 16 vCPUs (AMD EPYC, Intel Xeon)."]}